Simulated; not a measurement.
{"formula": "C12H16ClN", "space_group": "P2_1", "property": "spin–orbit splittings at the band edges", "method": {"name": "r²SCAN with spin–orbit coupling", "program": "dft", "known_error": "In our tests on 11 semiconductors with no atom heavier than tellurium, r²SCAN's split-off energies were typically 5% under the measured ones (in Carrier and Wei, arXiv:cond-mat/0403409), while its gaps are usually too narrow, and its spin splittings have had only one test against measurement (Sakano et al., arXiv:1205.3005)."}, "notes": ["The bands, and so the gap, were made self-consistent with spin–orbit coupling, with no atom moved.", "Coordinates of k are in the reciprocal axes of the conventional cell.", "The remaining notes are on the crystal's structure and ground state.", "In a crystal of molecules, the gap in r²SCAN+rVV10 was typically 35 to 45% narrower than by G₀W₀ in our tests."], "structure": {"cell": {"a": 7.37, "b": 7.159, "c": 11.769, "beta": 107.67}, "sites": [["C", "2a", 0.0208, 0, 0.3186], ["C", "2a", 0.0631, 0.5883, 0.8044], ["C", "2a", 0.1265, 0.7888, 0.8004], ["C", "2a", 0.1101, 0.5396, 0.5083], ["C", "2a", 0.1294, 0.4661, 0.621], ["C", "2a", 0.2467, 0.505, 0.4512], ["C", "2a", 0.2605, 0.1722, 0.1718], ["C", "2a", 0.2891, 0.3566, 0.6757], ["C", "2a", 0.366, 0.1594, 0.0864], ["C", "2a", 0.4054, 0.3962, 0.5064], ["C", "2a", 0.4257, 0.3218, 0.6189], ["C", "2a", 0.4517, 0.1499, 0.0144], ["H", "2a", 0.0106, 0.8775, 0.7488], ["H", "2a", -0.014, 0.6236, 0.4646], ["H", "2a", 0.005, 0.1138, 0.0379], ["H", "2a", 0.0874, 0.8669, 0.3079], ["H", "2a", 0.1072, 0.929, 0.12], ["H", "2a", 0.1319, 0.0901, 0.375], ["H", "2a", 0.184, 0.8471, 0.8898], ["H", "2a", 0.1842, 0.5046, 0.8563], ["H", "2a", 0.2391, 0.7921, 0.758], ["H", "2a", 0.2312, 0.3185, 0.1863], ["H", "2a", 0.2282, 0.5622, 0.363], ["H", "2a", 0.3068, 0.2962, 0.763], ["H", "2a", 0.3403, 0.1083, 0.2566], ["H", "2a", 0.4645, 0.6422, 0.0458], ["H", "2a", 0.5126, 0.3691, 0.4624], ["H", "2a", 0.4519, 0.7371, 0.3361], ["N", "2a", 0.0755, 0.0709, 0.1252], ["Cl", "2a", 0.1874, 0.6562, 0.1285]], "relaxed_in": "r²SCAN+rVV10", "starting_structure": "a measured one from the Crystallography Open Database"}, "values": {"r²SCAN_gap_without_the_coupling_eV": 4.73, "r²SCAN_gap_with_the_coupling_eV": 4.73, "valence_top_at": "Γ", "conduction_bottom_at": "zone-boundary point k = (0.5, 0.5, 0)", "valence_spin_splitting_meV": 0, "valence_spin_splitting_coefficient_α_eV_Å": "under 0.05", "conduction_spin_splitting_meV": 0}, "ground_state": {"method": "r²SCAN+rVV10", "program": "dft", "energy_above_hull_meV_per_atom": 197, "magnetic_order": "none"}, "notes_on_the_results": {"notes": ["Without the coupling, neither edge is a threefold level that lies clear of the other bands, so no split-off energy is given.", "Spins at the valence edge: the band's two branches lie within 1 meV of each other. Near Γ they have no splitting that is linear in k, or one with a coefficient under 0.05 eV Å.", "Spins at the conduction edge: the band's two branches lie within 1 meV of each other. At the zone-boundary point k = (0.5, 0.5, 0) the level is fourfold, or nearly, so no one linear coefficient describes it.", "The remaining notes are on the crystal's structure and ground state.", "Its volume ends 6% smaller than in the measured structure from which it began. The calculation leaves out thermal and zero-point expansion."]}, "run_times": {"this_property": ["r²SCAN single point, 2 runs (60 atoms): 13 s (18 k-points) and 19 s (72 k-points) on 16 vCPUs (Intel Xeon).", "r²SCAN single point with band energies, 2 runs (60 atoms, 18 k-points): 21 s (bands at 27 k-points) and 42 s (bands at 69 k-points) on 16 vCPUs (Intel Xeon).", "r²SCAN+SOC single point with band energies (60 atoms, 18 k-points, with a search for the band edges over many further k-points): 1.9 min on 16 vCPUs (Intel Xeon).", "Together these used 55 vCPU-minutes."]}}